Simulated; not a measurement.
{"formula": "CaMgAu5", "space_group": "I-4m2", "property": "phonon-limited electrical resistivity", "method": {"name": "Harmonic phonons and their coupling to the electrons by linear response in PBEsol, with spin–orbit coupling, and then the Boltzmann equation, whose result our own script scales to the converged plasma energy", "program": "dft", "known_error": "In our tests on 16 heavy metals it gave 0.6 to 1.3 times the measured resistivities, and typically 0.85 times."}, "notes": ["Ca and Mg are ordered here on sites with like surroundings, over which a real sample may mix them at random. The resistivity is the ordered model's. Scattering by disorder is left out, and can far outweigh the phonons', so the disordered alloy's may be many times higher.", "The mesh of phonons stands for a supercell 16 Å wide. The electrons' smearing of 0.4 eV, with which the phonons were calculated, can hide a weak charge-density wave. For the sums over the Fermi surface, the phonons and their coupling were interpolated onto a much denser mesh.", "The resistivity that is given without an axis is the inverse of the conductivity's mean over directions, the mean free path is a mean too, and the plasma energy a root mean square.", "In our tests on 19 superconductors, which were without spin–orbit coupling, λ in PBEsol missed the value inferred from experiment by a factor of 1.4 on average.", "It's in PBEsol since we don't run r²SCAN's linear response with spin–orbit coupling."], "caution": "Some of these results are doubtful; see the notes after them.", "values": {"resistivity_300K_microohm_cm": 18, "resistivity_by_axis_300K_microohm_cm": {"a": 16, "c": 22}, "resistivity_rise_300K_percent_per_K": 0.34, "resistivity_77K_microohm_cm": 3.8, "resistivity_of_8nm_wire_along_best_of_three_axes_300K_microohm_cm": 33, "current_weighted_mean_free_path_300K_nm": 10, "drude_lifetime_300K_fs": 13, "electronic_thermal_conductivity_by_wiedemann_franz_300K_W_per_m_K": 41, "plasma_energy_eV": 4.6, "plasma_energy_by_axis_eV": {"a": 4.8, "c": 4.2}, "root_mean_square_fermi_speed_1e6_m_per_s": 0.66, "states_of_both_spins_at_fermi_level_per_eV_per_atom": 0.35, "electron_phonon_coupling_lambda": 0.32, "transport_electron_phonon_coupling": 0.32, "phonon_energy_below_which_half_of_the_transport_coupling_lies_meV": 8.4, "phonon_energy_below_which_half_of_the_resistivity_at_77K_lies_meV": 7.7}, "structure": {"cell": {"a": 7.115, "c": 5.367}, "sites": [["Ca", "2a", 0, 0, 0], ["Mg", "2c", 0, 0.5, 0.25], ["Au", "2d", 0, 0.5, 0.75], ["Au", "8g", 0.3021, 0.3021, 0]], "relaxed_in": "r²SCAN", "starting_structure": "a calculated one, made by putting other elements into a structure from the Materials Project or the Crystallography Open Database and relaxing it with the learned potential PET-OMat"}, "ground_state": {"method": "r²SCAN", "program": "dft", "energy_above_hull_meV_per_atom": 0, "magnetic_order": "none"}, "notes_on_the_results": {"notes": ["The values aren't for the structure given, but for the one to which it relaxes again in PBEsol without spin–orbit coupling, where its volume is 2.5% smaller.", "In μΩ cm, the resistivity is 1207 times the transport coupling, λ_tr, over the square of the plasma energy in eV, times 0.98 for how fully 300 K excites the phonons, and times 0.99 for the rest: the current favours the states that scatter least, and the bands change within kT of the Fermi level. The rise with temperature and the value at 77 K are by Ziman's formula, which at 77 K lay 10 to 80% above the full Boltzmann equation in our tests.", "The wire is a square one along a, the best of three directions at right angles, whose walls scatter every electron diffusely. Wires in other directions may differ: in our two tests on cubic metals, they gave up to 7% more in NiAl, and about twice as much in ReO₃.", "The mean free path isn't scaled to the converged plasma energy, and its convergence with the mesh for the Fermi surface wasn't checked. With an eighth of the points on the mesh for the Fermi surface, the resistivity comes out within 1%, and the wire's differs by under 1%. The full mesh's density of states is within 3% of the converged one. The phonons' own mesh wasn't refined. The phonons were calculated directly at none of the wavevectors that would double the primitive cell, so an instability there could be missed."]}, "run_times": {"this_property": ["PBEsol single point, 2 runs (7 atoms): 9 s (96 k-points) and 28 s (720 k-points) on 4 vCPUs (Intel Xeon).", "PBEsol relaxation (7 atoms, 7×7×7 k-mesh, 6 steps): 23 s on 4 vCPUs (Intel Xeon).", "PBEsol+SOC DFPT electron–phonon coupling with its ground state, Boltzmann resistivity and Eliashberg equations (7 atoms, 6×6×6 k-mesh, 3×3×3 q-mesh, 16×16×16 fine k- and q-mesh): 28 min on 60 vCPUs (Intel Xeon).", "Together these used 28 vCPU-hours."]}}